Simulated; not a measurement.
{"formula": "Rb3Y2BiSe6", "space_group": "C2/m", "property": "band gap", "method": {"name": "HSE06, without phonons or spin–orbit coupling, but for the values that name the coupling", "program": "dft", "known_error": "In our tests on 56 compounds of Tl, Pb or Bi, HSE06 without spin–orbit coupling missed the measured gap by 0.5 eV on average, and was usually too wide."}, "notes": ["HSE06's band edges were sought on its k-mesh, at points where the ground state's bands lie at or near their edges, and where its own levels pointed to a narrower gap. So a place that symmetry doesn't fix is usually taken from those bands, and is only rough.", "The change that spin–orbit coupling makes to the gap is from HSE06 made self-consistent with it.", "In our tests on 16 gaps under 4 eV, HSE06 with the coupling was 0.2 eV narrower than measured on average, and it can be 1 eV narrower in an ionic crystal.", "Coordinates of k are in the reciprocal axes of the conventional cell."], "structure": {"cell": {"a": 7.34, "b": 12.709, "c": 8.258, "beta": 107.22}, "sites": [["Rb", "2a", 0, 0, 0], ["Rb", "4g", 0, 0.3359, 0], ["Y", "4h", 0, 0.1669, 0.5], ["Bi", "2d", 0, 0.5, 0.5], ["Se", "4i", 0.2259, 0, 0.6991], ["Se", "8j", 0.2369, 0.3298, 0.7001]], "relaxed_in": "r²SCAN+rVV10", "starting_structure": "a calculated one from the Alexandria database"}, "values": {"band_gap_eV": 3.23, "gap_type": "indirect", "valence_top_at": "near k = (0.14, 0.3, −0.16)", "conduction_bottom_at": "zone-boundary point k = (0, 1, 0)", "least_direct_gap_eV": 3.56, "least_direct_gap_at": "near k = (0.33, 0.33, −0.47)", "band_gap_with_spin_orbit_eV": 2.67, "gap_type_with_spin_orbit": "indirect, but nearly direct", "least_direct_gap_with_spin_orbit_eV": 2.69}, "ground_state": {"method": "r²SCAN+rVV10", "program": "dft", "energy_above_hull_meV_per_atom": 0, "band_gap_eV": 2.78, "band_gap_with_spin_orbit_eV": 2.32, "magnetic_order": "none"}, "run_times": {"this_property": ["HSE06 single point with band energies, 2 runs (12 atoms): 31 s (18 k-points, bands at 5 k-points) and 45 s (3×3×3 k-mesh, bands at 8 k-points) on 16 vCPUs (Intel Xeon).", "HSE06+SOC single point with band energies (12 atoms, 18 k-points, bands at 5 k-points): 2.6 min on 32 vCPUs (Intel Xeon).", "Together these used 1.7 vCPU-hours."]}}